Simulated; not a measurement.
{"formula": "Rb3Cu2NiBr8", "space_group": "P2_1/m", "property": "band gap", "method": {"name": "HSE06, without phonons or spin–orbit coupling", "program": "dft", "known_error": "In our tests HSE06 and r²SCAN disagreed on which magnets are half-metals, as on Co₂MnSi and Co₂FeSi, and we have no test of one spin's gap against measurement."}, "notes": ["HSE06 exaggerates a metal's splitting of the spins, and can make a half-metal of one that really has no such gap, or no moments.", "The calculation keeps the crystal's symmetry, so it could miss a gap that needs orbitals or charges to order, or atoms to pair.", "The remaining notes are on the crystal's structure and ground state.", "r²SCAN binds monovalent Cu in halides too weakly against divalent Cu and the metal, by 0.3 to 0.5 eV for each Cu atom in our tests against measurement. So it makes the real CuCl, CuBr and CuI unstable, and halides with less Cu too stable.", "r²SCAN+U+rVV10 can choose the wrong magnetic order, or give one to a crystal that really has none."], "caution": "The crystal's structure or ground state is in some doubt; see the notes after the results.", "values": {"band_gap_eV": 0.0, "gap_of_one_spin_eV": 2.55, "sizes_of_the_largest_moments_within_atomic_spheres_μB": {"Ni": 1.62, "Cu": 0.28}}, "structure": {"cell": {"a": 9.241, "b": 7.278, "c": 12.721, "beta": 91.41}, "sites": [["Rb", "2e", 0.0117, 0.25, 0.2638], ["Rb", "2e", 0.3655, 0.25, 0.9193], ["Rb", "2e", 0.6277, 0.25, 0.595], ["Cu", "2e", 0.2107, 0.25, 0.5848], ["Cu", "2e", 0.7905, 0.25, 0.9212], ["Ni", "2e", 0.5043, 0.25, 0.251], ["Br", "2e", 0.0162, 0.25, 0.8498], ["Br", "2e", 0.3474, 0.25, 0.4103], ["Br", "2e", 0.6876, 0.25, 0.0887], ["Br", "2e", 0.9709, 0.25, 0.5359], ["Br", "4f", 0.3198, 0.5086, 0.6727], ["Br", "4f", 0.3404, 0.0131, 0.1644]], "relaxed_in": "r²SCAN+U+rVV10 (U = 2.4 eV on Ni)", "starting_structure": "a calculated one from the Alexandria database"}, "ground_state": {"method": "r²SCAN+U+rVV10", "program": "dft", "energy_above_hull_meV_per_atom": 58, "band_gap_eV": 0.0, "magnetic_order": "ferromagnetic", "kind_of_order_is_decided_in_this_method": false}, "notes_on_the_results": {"notes": ["The bands touch, cross or nearly do, so any gap is under 0.05 eV.", "The band edges aren't followed once the gap has closed, so how far the bands overlap or have crossed is unknown.", "It is a half-metal in HSE06: the minority spin has a gap of 2.55 eV, with the Fermi level about 0.8 eV above the gap's lower edge.", "In r²SCAN+U+rVV10 it is a half-metal too.", "The remaining notes are on the crystal's structure and ground state.", "The crystal's relaxation began in space group P-3m1 with 14 atoms in the primitive cell, and didn't keep that symmetry.", "The magnetic order is undecided, since the lowest states are too close to rank with confidence.", "The ground state's Fermi level lies about 0.2 eV below a gap of about 1.1 eV, with 2 holes between them for every 28 atoms.", "The crystal comes out as a metal with its U, which suits insulators: a U favours moments, and an order of charges or orbitals that would open a gap can be missed."]}, "run_times": {"this_property": ["HSE06 single point with band energies, 2 runs (28 atoms, 12 k-points, bands at 12 k-points, spin-polarised): 2.3 to 3.2 min each on 32 vCPUs (Intel Xeon).", "PBEsol+U single point, 2 runs (28 atoms, 4 k-points, spin-polarised): 24 to 25 s each on 4 vCPUs (Intel Xeon).", "PBEsol+U search for the lowest filling of the orbitals (28 atoms, 4 k-points, spin-polarised, light settings): 44 s on 4 vCPUs (Intel Xeon).", "Together these used 3.1 vCPU-hours."]}}